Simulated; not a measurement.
{"formula": "ZrFeCoGe2", "space_group": "I-4m2", "property": "Bader charges", "method": {"name": "r²SCAN, with Bader's analysis of the density", "program": "our DFT code", "known_error": "In our tests on over 100 crystals, our DFT code's and VASP's mean charges of an element differed by 0.01 e in the median, and by about 0.3 e at most, in perchlorates, where our DFT code's match a calculation with all the electrons."}, "notes": ["A Bader charge is not an oxidation state: in a salt it's usually smaller, and in an alloy it also counts how the atoms share the space.", "Our own script averages the atoms' charges, and gives any maximum of the density on a bond between two like atoms of a non-metal or metalloid to those atoms.", "Electrons between the atoms, as in an electride, count as an atom's unless the density has a maximum there.", "The remaining notes are on the crystal's structure and ground state.", "r²SCAN puts the magnetic metals Cr, Fe and Co too low in energy beside many of their compounds, so one that has been made can seem unstable, most of all where that element is among its competing phases.", "r²SCAN can give a metal moments that are too large, or that the real one lacks, and can choose the wrong order."], "structure": {"cell": {"a": 3.764, "c": 10.661}, "sites": [["Zr", "2a", 0, 0, 0], ["Fe", "2c", 0, 0.5, 0.25], ["Co", "2d", 0, 0.5, 0.75], ["Ge", "4e", 0, 0, 0.3873]], "relaxed_in": "r²SCAN", "starting_structure": "a calculated one from the Alexandria database"}, "values": {"mean_charges_e": {"Zr": 1.57, "Fe": 0.25, "Co": -0.12, "Ge": -0.85}, "mean_basin_volumes_Å3": {"Zr": 14.8, "Fe": 12.2, "Co": 12.9, "Ge": 17.8}}, "ground_state": {"method": "r²SCAN", "program": "our DFT code", "energy_above_hull_meV_per_atom": 124, "magnetic_order": "antiferromagnetic"}, "run_times": {"this_property": ["Our DFT code, r²SCAN single point with Bader charges (10 atoms, 588 k-points, spin-polarised): 1.8 min on 4 vCPUs (AMD EPYC)."]}}